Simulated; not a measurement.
{"formula": "C2H8N2O7V2Zn2", "space_group": "P2_1", "property": "spin–orbit splittings at the band edges", "method": {"name": "r²SCAN with spin–orbit coupling", "program": "dft", "known_error": "In our tests on 11 semiconductors with no atom heavier than tellurium, r²SCAN's split-off energies were typically 5% under the measured ones (in Carrier and Wei, arXiv:cond-mat/0403409), while its gaps are usually too narrow, and its spin splittings have had only one test against measurement (Sakano et al., arXiv:1205.3005)."}, "notes": ["The bands, and so the gap, were made self-consistent with spin–orbit coupling, with no atom moved.", "Coordinates of k are in the reciprocal axes of the conventional cell.", "The remaining notes are on the crystal's structure and ground state.", "In our tests on oxides, the gap in r²SCAN with a U missed measured ones by 0.5 eV on average, and was about as often too wide as too narrow."], "structure": {"cell": {"a": 7.017, "b": 8.502, "c": 8.087, "beta": 111.64}, "sites": [["N", "2a", 0.0341, 0, 0.3642], ["N", "2a", 0.4139, 0.2883, 0.9686], ["H", "2a", 0.0368, 0.6038, 0.6281], ["H", "2a", 0.0456, 0.2691, 0.723], ["H", "2a", 0.1241, 0.9701, 0.4913], ["H", "2a", 0.1951, 0.3502, 0.609], ["H", "2a", 0.2104, 0.4702, 0.9687], ["H", "2a", 0.3244, 0.1893, 0.9479], ["H", "2a", 0.3838, 0.5149, 0.8628], ["H", "2a", 0.483, 0.7698, 0.0915], ["Zn", "2a", 0.2248, 0.0339, 0.2326], ["Zn", "2a", 0.4562, 0.8138, 0.7674], ["V", "2a", 0.024, 0.8971, 0.8048], ["V", "2a", 0.3855, 0.632, 0.3974], ["C", "2a", 0.1223, 0.3757, 0.7047], ["C", "2a", 0.2837, 0.4239, 0.881], ["O", "2a", 0.1201, 0.2651, 0.1447], ["O", "2a", 0.1425, 0.5406, 0.3431], ["O", "2a", 0.1574, 0.8044, 0.6949], ["O", "2a", 0.19, 0.9879, 0.9875], ["O", "2a", 0.356, 0.811, 0.3116], ["O", "2a", 0.4739, 0.0263, 0.6915], ["O", "2a", 0.4913, 0.1422, 0.3706]], "relaxed_in": "r²SCAN+U+rVV10 (U = 1 eV on V)", "starting_structure": "a measured one from the Crystallography Open Database"}, "values": {"r²SCAN_gap_without_the_coupling_eV": 3.41, "r²SCAN_gap_with_the_coupling_eV": 3.4, "valence_top_at": "zone-boundary point k = (0.5, 0, 0)", "conduction_bottom_at": "near k = (0.13, 0.04, −0.42)", "valence_spin_splitting_meV": 0, "valence_spin_splitting_coefficient_α_eV_Å": "under 0.05", "conduction_spin_splitting_meV": 2}, "ground_state": {"method": "r²SCAN+U+rVV10", "program": "dft", "energy_above_hull_meV_per_atom": 89, "magnetic_order": "none"}, "notes_on_the_results": {"notes": ["Without the coupling, neither edge is a threefold level that lies clear of the other bands, so no split-off energy is given.", "Spins at the valence edge: the band's two branches lie within 1 meV of each other. Near the zone-boundary point k = (0.5, 0, 0) they have no splitting that is linear in k, or one with a coefficient under 0.05 eV Å. The fit gives about 0.008, which is too small to be resolved here.", "Spins at the conduction edge: the band's two branches lie 2.2 meV apart. The edge lies 0.163 Å⁻¹ from the zone-boundary point k = (0, 0, 0.5), where time reversal makes them meet, and 2.7 meV lower than the band there. That is more than the splitting, so the edge has been moved by something else, and no linear coefficient describes it."]}, "run_times": {"this_property": ["r²SCAN single point (46 atoms, 24 k-points): 26 s on 4 vCPUs (AMD EPYC).", "r²SCAN single point (46 atoms, 90 k-points): 25 s on 16 vCPUs (AMD EPYC).", "r²SCAN single point with band energies, 2 runs (46 atoms, 24 k-points): 27 s (bands at 47 k-points) and 43 s (bands at 72 k-points) on 16 vCPUs (AMD EPYC).", "r²SCAN+SOC single point with band energies (46 atoms, 24 k-points, with a search for the band edges over many further k-points): 2.0 min on 16 vCPUs (AMD EPYC).", "Together these used 59 vCPU-minutes."]}}